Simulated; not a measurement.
{"formula": "K2Hg(SO4)2", "space_group": "R-3m", "property": "band gap under pressure", "method": {"name": "r²SCAN, from cells of slightly less and more volume with the shape and atoms relaxed, at 0 K", "program": "dft", "known_error": "In our tests of r²SCAN on nine mostly stiff crystals without moments, the gap's dE/d ln V was on average 1.0 eV from the measured one and its dE/dP 7 meV per GPa, though a soft crystal's error per GPa can be many times that."}, "notes": ["The slopes leave out spin–orbit coupling, which can change them.", "The remaining notes are on the crystal's structure and ground state.", "The gap in r²SCAN is typically 20 to 30% too narrow, by our tests."], "caution": "Some of these results are doubtful; see the notes after them.", "values": {"gap_slope_with_pressure_meV_per_GPa": 64.3, "gap_slope_with_log_volume_eV": -3.54, "least_direct_gap_slope_with_log_volume_eV": -3.54, "hydrostatic_bulk_modulus_GPa": 55.1}, "structure": {"cell": {"a": 5.417, "c": 20.261}, "sites": [["K", "6c", 0, 0, 0.1981], ["Hg", "3a", 0, 0, 0], ["S", "6c", 0, 0, 0.3947], ["O", "6c", 0, 0, 0.3231], ["O", "18h", 0.1496, 0.8504, 0.5794]], "relaxed_in": "r²SCAN", "starting_structure": "a calculated one, made by putting other elements into a structure from the Materials Project or the Crystallography Open Database and relaxing it with the learned potential PET-OMat"}, "ground_state": {"method": "r²SCAN", "program": "dft", "energy_above_hull_meV_per_atom": 0, "band_gap_eV": 2.11, "band_gap_with_spin_orbit_eV": 2.07, "magnetic_order": "none"}, "notes_on_the_results": {"notes": ["With 2% less and more volume (steps of 0.02 in ln V), and the shape and atoms relaxed, the pressure changes by +1.18 and −1.03 GPa, which is a bulk modulus of 55.1 GPa. Each 1% of volume changes a by 0.31% and c by 0.38%.", "The r²SCAN gap changes by +71 meV when squeezed and by −70 meV when stretched, so dE/d ln V is −3.54 eV and dE/dP is 64.3 meV per GPa.", "The gap stays direct, so the least direct gap has nearly the same slope.", "Its elastic constants didn't settle whether the structure is mechanically stable, and these results are for it with its symmetry kept."]}, "run_times": {"this_property": ["r²SCAN relaxation in a fixed cell, 7 runs (13 atoms, 245 k-points): from 5 s (1 step) to 11 s (4 steps) on 16 vCPUs, summing to 55 s.", "r²SCAN single point with band energies, 3 runs (13 atoms, 108 k-points, bands at 20 k-points): 5 s each on 4 vCPUs (AMD EPYC), summing to 15 s.", "Together these used 16 vCPU-minutes."]}}